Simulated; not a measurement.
{"formula": "CrRu3", "space_group": "Imm2", "property": "magnetic ground state among collinear orders", "method": {"name": "r²SCAN", "program": "dft", "known_error": "On metals of V to Ni other than oxides and halides in our tests, it told rightly whether a magnet has a net moment or is an antiferromagnet in 82 of 96, made strong magnets' net moments 14% too large on average, and gave moments to 13 of 22 that have no magnetic order. Its competing phases and elements may have used any of our builds. Put on one zero, their energies agreed within 0.13 meV per atom in nine of ten, but about one magnetic run in fifty ended in another state."}, "notes": ["The moments are spins alone, and a site's is that within a sphere whose radius is about 0.4 of its atom's shortest bond.", "A label such as Ru2 counts that element's sites, in the structure's order.", "r²SCAN puts the magnetic metals Cr, Fe and Co too low in energy beside many of their compounds, so one that has been made can seem unstable, most of all where that element is among its competing phases.", "Plain r²SCAN's moments in the antiferromagnetic metals that we tested were about right where the measured ones are large, but 1 to 2 μB too high where those are about 2 μB or less. Plain r²SCAN also gives moments, small or large, to many metals that have no magnetic order."], "caution": "Some of these results are doubtful; see the notes after them.", "structure": {"cell": {"a": 2.692, "b": 8.535, "c": 4.657}, "sites": [["Cr", "2a", 0, 0, 0], ["Ru", "2b", 0, 0.5, 0.0025], ["Ru", "4d", 0, 0.2486, 0.6722]], "relaxed_in": "r²SCAN", "starting_structure": "a calculated one from the Alexandria database"}, "values": {"magnetic_order": "antiferromagnetic", "kind_of_order_is_decided_in_this_method": true, "net_moment_μB_per_formula_unit": 0.0, "site_moments_μB": {"Cr": [2.42, -2.42], "Ru2": [0.26, -0.26]}, "list_of_orders": [{"order": "the ground state's order (spins opposed in all of the Cr–Cr pairs at 2.71 Å, all at 4.64 Å and half at 5.03 Å)", "energy_meV_per_magnetic_atom": -26}, {"order": "parallel spins", "energy_meV_per_magnetic_atom": 0}, {"order": "spins opposed in all of the Cr–Cr pairs at 2.71 Å, none at 4.64 Å and half at 5.03 Å", "energy_meV_per_magnetic_atom": 30}, {"order": "spins opposed in half of the Cr–Cr pairs at 2.71 Å, all at 4.64 Å and half at 5.03 Å", "energy_meV_per_magnetic_atom": 51}]}, "ground_state": {"method": "r²SCAN", "program": "dft", "energy_above_hull_meV_per_atom": 39}, "notes_on_the_results": {"notes": ["By their coarse meshes of k-points, the list's energies can be several meV off.", "Spins are opposed in all of the Cr–Cr pairs at 2.69 Å. The spins form alternating (101) layers, 2.3 Å apart.", "This is the lowest state found from ten collinear starts. The list's distances and energies, per Cr, are from rougher runs with fewer k-points, on the structure relaxed from parallel spins. With the two compared states relaxed and with the full k-points, this state lies 42 meV per Cr below parallel spins. The list leaves out further states, from +53 up.", "In its magnetic order, a distortion strains the crystal by up to 0.4% and shifts atoms by up to 0.04 Å, which is averaged out in the structure that is given."]}}